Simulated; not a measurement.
{"fragment": "Ni(CO)3", "formula": "NiC3O3", "face": "NiSi(010)", "about": "Part of a network of reactions for the thermal atomic layer deposition of NiSi on itself. The slab was cut from the crystal at rev-vdW-DF2's lattice (a = 5.156, b = 3.364, c = 5.600 Å), and is 6.7 Å thick, with its lowest 40% of atoms held and Ni and Si outermost. In rev-vdW-DF2 its surface energy is 16% above that of the lowest face that was tried, (111), at chemical potentials midway between those of the film's equilibria with its two neighbouring solids. In rev-vdW-DF2's tests of this slab with Cl, CO and an adatom, a finer k-mesh than the energies' moved an energy of adsorption by up to 0.01 eV (0.9%), a wider cell (where the site was the same) by 0.05 eV (3.9%), and more held layers by 0.03 eV (2.3%), where the percentages are of those energies' mean size. Large adsorbates in the wide cell also shift the top atoms sideways, by up to 0.5 Å, which those tests don't cover. ", "method": "Plane-wave PAW DFT. rev-vdW-DF2 made the structures and vibrations, from starts that learned potentials proposed, and r²SCAN+rVV10, optB88-vdW and RPBE are single points on those structures. optB88-vdW is close kin to rev-vdW-DF2, so their agreement shows little, and RPBE has no dispersion, so it binds large fragments too weakly. A star marks what is adsorbed. Each fragment is alone in its cell on a clean face, where a film that grows is crowded and rough. Energies are electronic, with no zero-point energy unless they say so. The slab is Ni40Si40, with its lowest 32 atoms held, in a cell of 1.16 nm² by 22.5 Å, with a dipole correction. Its k-mesh is 2×2 shifted for structures and 3×3 shifted for energies, which are extrapolated from a Gaussian smearing of 0.2 eV. Each energy had a search for lower electronic states. rev-vdW-DF2's also tested for a magnet, and the other methods have spin only where it found one. Free molecules and solids were relaxed in rev-vdW-DF2 too, in cells and meshes of their own, and each method has one cutoff for them and the slab. Atoms count as bonded within 1.22 times the sum of their covalent radii plus 0.1 Å, and hollows of different stacking aren't told apart. Wavenumbers are with the slab held still, so by the reduced mass the stretch of a bond to one of its atoms is too low, by up to about half where that atom is much the lighter.", "search": "The learned potential PET-MAD relaxed 112 starts, which were made by docking it at random sites. It then tried 96 changes to the lowest. Another learned potential relaxed 144 more starts. DFT relaxed 5 of the proposed structures.", "known_errors": ["Against 9 binding energies of H, O and small molecules on Ru, Rh and Ir, derived from measurements, the mean absolute error was 0.33 eV (29% of the mean size) in rev-vdW-DF2, 0.49 (43%) in r²SCAN+rVV10, 0.33 (29%) in optB88-vdW and 0.29 (25%) in RPBE. In rev-vdW-DF2, all of them were too strong. RPBE's error is mostly that of NH₃ and two alkanes, which it binds too weakly or not at all. In rev-vdW-DF2, 7 differences between them of over 0.2 eV (0.61 on average) were 25% off, and 100% had the right sign. So rev-vdW-DF2 missed our pass mark (0.2 eV and 25%, with differences under 50% off and 85% right in sign). Trends between faces are barely tested. No measured case had a halogen, a precursor or a large ligand, or was on Mo or a compound.", "In all 26 whole reactions that were checked against tabulated enthalpies (of metal halides, carbonyls and RuO₄), all four methods put the way from the gaseous precursor to the film too far uphill, by a mean 1.6 to 1.9 eV a molecule (47% to 57% of the mean size). Their spread doesn't show this error, and how it's shared among the steps is unknown.", "A random 75 early fragments were searched again, about three times as hard and from another seed. In rev-vdW-DF2 that found a state over 0.1 eV lower (3% of a mean formation energy) in 6 of them, by at most 0.8 eV. The larger ones among them had had about 50 to 65 starts on PET-MAD, where later ones have 112."], "first_starts_that_became_something_else_on_PET-MAD": {"Ni(CO)2* + CO*": 11, "Ni(CO)* + 2 CO*": 1, "Ni(CO)* + OCCO*": 1}, "formation_energy_eV": {"reaction": "Ni(solid) + 3 CH4(g) + 3 H2O(g) → Ni(CO)3* + 9 H2(g)", "rev-vdW-DF2": 4.28, "r²SCAN+rVV10": 4.87, "optB88-vdW": 4.04, "RPBE": 5.33, "range": "1.29 eV, 28% of their mean size (0.83 eV without RPBE)", "signs": "agree"}, "in_rev-vdW-DF2": {"bonded": "Ni to 1 Ni and 2 Si; C to 1 Si; C to 1 Ni", "bonds_to_the_slab_Å": {"Ni1–Si(s)": [2.28, 2.32], "Ni1–Ni(s)": [2.42], "C4–Si(s)": [2.03], "C6–Ni(s)": [1.91]}, "own_bonds_Å": {"Ni1–C2": 1.78, "C2–O3": 1.15, "Ni1–C4": 2.15, "C4–O5": 1.19, "Ni1–C6": 1.96, "C6–O7": 1.16}, "bader_charge_e": -0.89, "bader_charges_e": {"Ni1": 0.16, "C2": 0.96, "O3": -1.1, "C4": 0.4, "O5": -1.06, "C6": 0.82, "O7": -1.07}, "work_function_eV": {"clean": 5.01, "with_it": 5.41}, "d_band_centre_of_the_bonded_atoms_when_clean_eV": -1.77, "largest_move_of_a_slab_atom_Å": 0.25, "wavenumbers_cm-1": "50 51 57 81 113 142 157 202 219 253 301 355 359 374 396 423 459 489 1729 1902 2033", "poses_and_their_eV_above_it_on_the_structures_mesh": [["Ni to 1 Ni and 2 Si; C to 1 Si; C to 1 Ni", 0.0], ["Ni to 1 Ni and 2 Si; C to 1 Ni", 0.08], ["Ni to 1 Ni and 2 Si; C to 1 Si; C to 1 Ni", 0.2]], "structure_Å": "Ni1 0.00 0.00 1.29; C2 -0.97 -0.77 2.57; O3 -1.63 -1.27 3.36; C4 -0.17 2.12 1.58; O5 -0.52 2.54 2.64; C6 1.83 0.18 1.96; O7 2.39 0.32 2.97; Si(s) 0.50 -1.90 0.05; Si(s) -1.72 0.78 0.02; Ni(s) 2.10 -0.10 0.09; Si(s) 0.56 3.19 0.02"}, "run_times": ["a search for a fragment's poses with the learned potential PET-MAD (87 atoms): 1,085 s on 16 vCPUs (AMD EPYC).", "relaxations with a learned potential, and not DFT (87 atoms): 36 s on one shared H100.", "rev-vdW-DF2 relaxation of a slab, 6 runs (80 to 87 atoms): 40 to 690 s each on 16 vCPUs (AMD EPYC, Intel Xeon).", "rev-vdW-DF2 single point on a slab, with a search for lower electronic states, 4 runs (80 to 87 atoms): 25 to 563 s each on 16 vCPUs (AMD EPYC, Intel Xeon).", "r²SCAN+rVV10 single point on a slab, with a search for lower electronic states, 2 runs (80 to 87 atoms): 243 to 307 s each on 16 vCPUs (AMD EPYC, Intel Xeon).", "optB88-vdW single point on a slab, with a search for lower electronic states, 2 runs (80 to 87 atoms): 48 to 51 s each on 16 vCPUs (AMD EPYC, Intel Xeon).", "RPBE single point on a slab, with a search for lower electronic states, 2 runs (80 to 87 atoms): 28 to 56 s each on 16 vCPUs (AMD EPYC, Intel Xeon).", "rev-vdW-DF2 force constants of an adsorbate by finite differences in the DFT code, 2 runs (87 atoms): 460 to 518 s each on 16 vCPUs (AMD EPYC, Intel Xeon)."]}